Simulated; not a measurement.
{"material": "amorphous SiO₂/largely crystalline HfO₂ with an oxide layer of 75% Ta and 25% Zr", "family": "dipole layers between amorphous silica and largely crystalline hafnia", "design": {"dopant": "Zr", "codopant": "Ta", "share": 75}, "added_cations_1e14_per_cm2": {"Ta": 5.44, "Zr": 1.81}, "method": "Learned potentials made this structure. NEP89 quenched the two films, and PET-MAD relaxed them, and then, with every mass set to 25 u, melted the middle of the stack at 5000 K, held it at 3200 K for 4.5 ps, cooled it to 1400 K in 9 ps and then to 100 K, and relaxed it. r²SCAN at 500 eV (PAW, Γ point, dipole correction) then relaxed it for up to 12 steps, towards 0.12 eV/Å. Atoms tagged 0 stayed where the potentials put them, and those tagged 2 moved as one body. The undoped stacks' and crystalline oxides' values were calculated beforehand in the DFT code, with the same PAW files. A threshold shift is the vacuum step of a blank, which is the same stack with a layer of HfO₂, less this stack's.", "check_against_measurements": "This method missed its check: for six elements, differences between mean shifts were 0.32 V off, where 0.25 was allowed and predicting no change gives 0.44. That supports a large change's direction, and not its size. The other quantities are unchecked. No measured shift was compared for Zr.", "limits": "There is no silicon channel, gate metal or fixed charge, and the layer was put at the interface by hand. The potentials have no explicit long-range electrostatics. PET-MAD's energies favour large dipoles more than r²SCAN's do, so it probably exaggerates differences between layers. The slab's free faces can set its gap. The melt's height is fixed by an assumed volume for each oxide, which the added thickness mostly repeats.", "note": "This is one small glass. Its step scatters from glass to glass by 0.6 to 1.2 V, depending on the layer, so only the mean of many is a prediction. A state's shares are as the DFT code divides it among the atoms, and another division would give other shares.", "zero_of_the_shifts": "The blank only adds HfO₂ to HfO₂, which should shift nothing, yet its vacuum step lies 0.26 ± 0.05 V from that of the stack with no layer, for an unknown cause. So the zero of these shifts is unsure by about that much, and those from the blank were mostly more negative than the measured ones. This layer's mean shift is negative from the blank and positive from the stack with no layer, so the calculation doesn't show which way it moves a threshold.", "threshold_shift_of_all_cells_V": {"mean": -0.092, "standard_error": 0.071, "cells": 126, "mean_from_the_stack_with_no_layer": 0.18}, "r2SCAN": {"vacuum_step_hafnia_less_silica_eV": -1.465, "slab_gap_eV": 3.933, "highest_filled_state_shares": {"O": 0.95, "Si": 0.0, "Hf": 0.05, "Ta": 0.0, "Zr": 0.0}, "lowest_empty_state_shares": {"O": 0.36, "Si": 0.0, "Hf": 0.1, "Ta": 0.52, "Zr": 0.02}, "threshold_shift_V": 0.114, "largest_force_left_eV_per_angstrom": 0.078, "dopants": {"Ta": {"effective_coordination_number": 5.21, "oxygen_bond_angstrom": 1.954, "share_of_its_oxygens_on_Si": 0.17, "share_of_its_oxygens_on_Hf": 0.72}, "Zr": {"effective_coordination_number": 4.04, "oxygen_bond_angstrom": 1.98, "share_of_its_oxygens_on_Si": 0.12, "share_of_its_oxygens_on_Hf": 0.62}}, "Si_O_Si_bridges": 45, "oxygens_on_one_Si": 6, "O_O_bonds": 0}, "structure_from_the_learned_potentials": {"cell_angstrom": [10.5, 10.5, 29.0], "elements": "O O O O Si O O Si O Si O Si O O O O O Si Si O O Si Si Si O Si O O O Si O O O Si Si O O O Si O Si O O Si O Si O O Si O O O O O Si O O O O O O Si O Si Si O O O Si O O Si O O Hf O O O O O Hf O Hf Hf O O O Hf Hf O Hf Hf O O Hf Hf O O O O O O O O O Hf O O Hf Hf O O O O O O O Hf O O O Hf Hf Hf O Hf Hf O O O Hf O O O Hf O O O Hf O Hf O Hf O O O O O Ta O O Ta O O O O O Zr O O Ta Ta O O Ta O O O Ta Zr O", "tags": "111010101100111010101010011111110101000001110000000000011001110011110001112212122212112122222111111122121221212212112121112111222212211221112122111111111111111111111111111", "positions_angstrom": [[3.121, 6.191, 11.252], [7.795, 8.084, 9.66], [4.68, 5.116, 16.045], [5.884, 2.443, 5.315], [9.874, 2.42, 10.456], [0.564, 1.267, 5.23], [5.625, 2.69, 9.796], [8.22, 1.629, 8.115], [9.017, 5.955, 8.835], [4.175, 5.544, 10.243], [4.979, 0.571, 7.081], [3.121, 4.092, 7.498], [6.37, 1.621, 16.622], [0.837, 9.356, 9.695], [1.271, 7.916, 11.938], [8.508, 2.124, 5.076], [9.442, 9.098, 11.462], [9.2, 8.319, 5.692], [1.662, 8.229, 8.838], [8.0, 7.351, 5.086], [5.254, 0.258, 9.811], [5.835, 0.018, 8.334], [8.304, 7.968, 11.21], [1.862, 1.843, 8.592], [3.276, 1.653, 5.446], [4.594, 7.902, 8.743], [8.529, 1.931, 9.668], [3.441, 4.838, 8.95], [0.875, 5.356, 12.078], [1.56, 6.509, 11.192], [7.397, 4.594, 10.298], [1.231, 6.808, 9.587], [7.012, 6.582, 7.363], [8.856, 5.252, 10.261], [3.934, 6.487, 5.985], [3.209, 8.579, 9.251], [9.583, 1.3, 7.312], [5.411, 6.386, 5.291], [4.66, 1.943, 6.265], [0.157, 7.94, 5.043], [6.974, 6.236, 5.762], [1.078, 10.397, 12.246], [3.121, 1.797, 9.615], [6.276, 3.67, 10.906], [1.915, 0.639, 7.501], [9.534, 1.0, 5.708], [1.792, 3.168, 7.63], [2.84, 7.321, 5.126], [8.152, 7.243, 8.324], [7.395, 0.229, 7.927], [2.162, 9.77, 5.24], [4.149, 7.168, 7.427], [7.429, 4.682, 5.444], [3.195, 5.057, 6.21], [1.643, 8.293, 5.623], [4.504, 1.579, 11.961], [5.136, 6.765, 9.754], [9.048, 9.944, 5.441], [7.467, 2.858, 7.357], [8.898, 6.449, 11.383], [5.012, 4.611, 11.261], [5.769, 1.817, 13.001], [4.41, 3.12, 7.354], [1.981, 0.748, 5.855], [4.541, 1.603, 10.332], [0.619, 1.849, 9.614], [5.728, 8.91, 8.274], [9.901, 4.041, 10.436], [7.337, 3.072, 5.749], [9.196, 7.953, 7.295], [1.437, 8.235, 7.22], [0.548, 9.207, 11.295], [1.745, 9.257, 17.899], [0.391, 8.855, 20.083], [2.174, 0.592, 23.529], [0.421, 6.991, 23.953], [4.208, 6.026, 20.35], [2.177, 9.839, 21.945], [7.449, 6.556, 15.982], [5.675, 9.846, 21.941], [9.173, 0.593, 23.527], [5.674, 7.319, 22.142], [8.756, 9.838, 19.613], [5.674, 0.596, 23.526], [7.448, 3.389, 20.101], [6.392, 0.383, 13.439], [5.674, 2.069, 22.136], [7.598, 2.297, 18.192], [7.425, 8.433, 22.425], [7.425, 4.55, 23.898], [5.674, 5.845, 23.53], [0.426, 3.178, 22.427], [3.925, 4.55, 23.902], [1.724, 1.244, 19.619], [5.534, 10.426, 17.364], [3.28, 2.382, 18.482], [5.73, 8.162, 14.738], [4.015, 0.451, 18.712], [3.788, 2.489, 16.529], [1.225, 2.426, 13.968], [0.424, 4.548, 23.898], [9.175, 7.314, 22.132], [7.272, 3.902, 16.724], [7.427, 6.993, 23.952], [7.388, 8.545, 20.287], [7.425, 3.183, 22.424], [2.174, 7.311, 22.139], [3.421, 7.511, 16.128], [3.923, 8.431, 22.429], [8.962, 5.092, 19.913], [7.424, 9.801, 23.9], [0.423, 9.798, 23.896], [2.7, 4.457, 18.213], [2.174, 2.062, 22.137], [9.378, 1.226, 19.667], [3.967, 8.646, 20.291], [3.922, 6.991, 23.957], [5.608, 4.527, 19.789], [9.175, 2.064, 22.137], [0.66, 6.756, 16.726], [7.168, 5.939, 20.196], [2.527, 5.811, 16.693], [3.924, 3.182, 22.427], [5.577, 6.947, 16.423], [7.3, 9.899, 16.07], [2.44, 9.864, 19.728], [2.174, 5.842, 23.53], [5.674, 4.597, 21.943], [3.923, 1.742, 23.953], [3.925, 9.8, 23.902], [2.364, 5.308, 20.006], [7.423, 1.743, 23.95], [9.172, 9.842, 21.942], [3.781, 3.424, 20.289], [5.647, 7.517, 19.724], [9.175, 4.591, 21.941], [0.424, 1.74, 23.956], [0.547, 3.56, 20.221], [2.388, 9.262, 16.063], [7.117, 0.355, 18.789], [9.174, 5.844, 23.524], [9.197, 1.307, 17.145], [0.425, 8.428, 22.424], [2.176, 4.59, 21.946], [7.178, 8.314, 12.316], [2.212, 6.901, 18.688], [9.104, 1.002, 14.512], [0.333, 6.129, 20.033], [5.378, 3.275, 16.093], [9.671, 4.726, 14.891], [4.003, 10.244, 16.044], [0.194, 2.312, 18.823], [9.895, 1.928, 11.999], [9.535, 9.114, 17.797], [6.794, 2.776, 12.157], [8.871, 8.896, 14.524], [5.65, 8.468, 17.876], [0.745, 4.401, 13.807], [5.579, 6.021, 18.298], [2.089, 5.074, 14.955], [9.192, 10.214, 16.049], [0.354, 7.473, 18.523], [5.437, 3.102, 18.349], [5.378, 2.723, 14.284], [7.066, 9.185, 14.033], [9.307, 3.757, 18.285], [1.399, 2.374, 17.45], [9.148, 6.441, 18.314], [0.189, 0.996, 13.528], [8.757, 5.276, 16.537], [0.718, 10.176, 15.184]]}, "structure_after_r2SCAN": {"cell_angstrom": [10.5, 10.5, 29.0], "elements": "O O O O Si O O Si O Si O Si O O O O O Si Si O O Si Si Si O Si O O O Si O O O Si Si O O O Si O Si O O Si O Si O O Si O O O O O Si O O O O O O Si O Si Si O O O Si O O Si O O Hf O O O O O Hf O Hf Hf O O O Hf Hf O Hf Hf O O Hf Hf O O O O O O O O O Hf O O Hf Hf O O O O O O O Hf O O O Hf Hf Hf O Hf Hf O O O Hf O O O Hf O O O Hf O Hf O Hf O O O O O Ta O O Ta O O O O O Zr O O Ta Ta O O Ta O O O Ta Zr O", "tags": "111010101100111010101010011111110101000001110000000000011001110011110001112212122212112122222111111122121221212212112121112111222212211221112122111111111111111111111111111", "positions_angstrom": [[3.068, 6.193, 11.261], [7.754, 8.094, 9.637], [4.354, 5.407, 15.827], [5.884, 2.443, 5.315], [9.854, 2.48, 10.402], [0.564, 1.267, 5.23], [5.62, 2.728, 9.728], [8.22, 1.629, 8.115], [9.063, 6.004, 8.835], [4.124, 5.58, 10.232], [4.979, 0.571, 7.081], [3.121, 4.092, 7.498], [6.065, 1.922, 16.456], [0.81, 9.43, 9.676], [1.287, 8.017, 11.905], [8.508, 2.124, 5.076], [9.404, 9.084, 11.434], [9.2, 8.319, 5.692], [1.643, 8.3, 8.829], [8.0, 7.351, 5.086], [5.281, 0.287, 9.817], [5.835, 0.018, 8.334], [8.232, 7.994, 11.194], [1.862, 1.843, 8.592], [3.276, 1.653, 5.446], [4.563, 7.932, 8.734], [8.514, 1.944, 9.658], [3.411, 4.856, 8.943], [0.738, 5.469, 11.975], [1.53, 6.596, 11.165], [7.369, 4.636, 10.175], [1.216, 6.884, 9.568], [7.012, 6.582, 7.363], [8.826, 5.293, 10.24], [3.934, 6.487, 5.985], [3.192, 8.647, 9.226], [9.583, 1.3, 7.312], [5.411, 6.386, 5.291], [4.66, 1.943, 6.265], [0.157, 7.94, 5.043], [6.974, 6.236, 5.762], [0.947, 10.508, 12.222], [3.127, 1.794, 9.578], [6.254, 3.732, 10.82], [1.915, 0.639, 7.501], [9.534, 1.0, 5.708], [1.792, 3.168, 7.63], [2.84, 7.321, 5.126], [8.152, 7.243, 8.324], [7.395, 0.229, 7.927], [2.162, 9.77, 5.24], [4.149, 7.168, 7.427], [7.429, 4.682, 5.444], [3.195, 5.057, 6.21], [1.643, 8.293, 5.623], [4.439, 1.708, 11.892], [5.077, 6.814, 9.772], [9.048, 9.944, 5.441], [7.467, 2.858, 7.357], [8.775, 6.459, 11.395], [4.993, 4.649, 11.218], [5.682, 1.995, 12.926], [4.41, 3.12, 7.354], [1.981, 0.748, 5.855], [4.547, 1.642, 10.28], [0.62, 1.881, 9.617], [5.71, 8.92, 8.265], [9.881, 4.091, 10.358], [7.337, 3.072, 5.749], [9.196, 7.953, 7.295], [1.437, 8.235, 7.22], [0.502, 9.282, 11.276], [1.449, 9.576, 17.718], [0.042, 9.208, 19.884], [1.809, 0.975, 23.296], [0.056, 7.374, 23.721], [3.853, 6.374, 20.12], [1.812, 10.222, 21.712], [7.127, 6.853, 15.701], [5.31, 10.229, 21.709], [8.808, 0.976, 23.294], [5.309, 7.702, 21.91], [8.441, 10.19, 19.461], [5.309, 0.979, 23.293], [7.088, 3.746, 19.878], [6.28, 0.556, 13.348], [5.309, 2.452, 21.903], [7.262, 2.623, 18.006], [7.06, 8.816, 22.192], [7.06, 4.934, 23.666], [5.309, 6.228, 23.298], [0.061, 3.561, 22.194], [3.56, 4.933, 23.669], [1.373, 1.607, 19.365], [5.212, 10.747, 17.194], [2.918, 2.722, 18.245], [5.386, 8.453, 14.552], [3.688, 0.802, 18.517], [3.463, 2.77, 16.301], [1.095, 2.585, 13.941], [0.059, 4.931, 23.666], [8.81, 7.697, 21.9], [6.932, 4.224, 16.531], [7.062, 7.376, 23.72], [7.035, 8.903, 20.066], [7.06, 3.566, 22.192], [1.809, 7.694, 21.906], [3.149, 7.784, 15.945], [3.558, 8.814, 22.196], [8.628, 5.451, 19.676], [7.06, 10.184, 23.668], [0.058, 10.181, 23.663], [2.355, 4.787, 17.996], [1.809, 2.444, 21.905], [9.037, 1.58, 19.486], [3.62, 9.0, 20.061], [3.557, 7.374, 23.724], [5.251, 4.873, 19.56], [8.81, 2.448, 21.905], [0.381, 7.174, 16.474], [6.827, 6.292, 19.95], [2.188, 6.128, 16.488], [3.559, 3.565, 22.194], [5.255, 7.225, 16.21], [7.012, 10.191, 15.903], [2.111, 10.237, 19.519], [1.809, 6.225, 23.298], [5.309, 4.98, 21.711], [3.559, 2.124, 23.72], [3.561, 10.183, 23.67], [2.012, 5.658, 19.779], [7.058, 2.126, 23.718], [8.807, 10.225, 21.71], [3.424, 3.776, 20.058], [5.304, 7.859, 19.499], [8.81, 4.974, 21.708], [0.059, 2.123, 23.724], [0.154, 3.922, 19.974], [2.118, 9.507, 15.894], [6.796, 0.691, 18.605], [8.809, 6.227, 23.292], [8.921, 1.662, 17.004], [0.06, 8.811, 22.192], [1.812, 4.973, 21.713], [7.077, 8.399, 12.247], [1.872, 7.227, 18.466], [8.926, 1.289, 14.391], [-0.022, 6.508, 19.822], [5.054, 3.581, 15.908], [9.365, 4.924, 14.704], [3.697, 10.528, 15.865], [-0.178, 2.652, 18.56], [9.806, 2.079, 11.956], [9.229, 9.457, 17.639], [6.774, 2.878, 12.095], [8.663, 9.146, 14.462], [5.345, 8.779, 17.654], [0.465, 4.513, 13.679], [5.222, 6.336, 18.081], [1.75, 5.324, 14.792], [8.879, 10.522, 15.914], [0.022, 7.824, 18.297], [5.069, 3.449, 18.113], [5.202, 2.955, 14.126], [6.845, 9.337, 13.915], [8.957, 4.114, 18.053], [1.049, 2.742, 17.204], [8.84, 6.767, 18.042], [0.064, 1.155, 13.491], [8.423, 5.571, 16.296], [0.446, 10.403, 15.094]]}, "run_times": ["melt and quench of 2 cells with the learned potential PET-MAD, 64 runs (171 atoms): 2,105 to 7,622 s each on 4 vCPUs (AMD EPYC, Intel Xeon).", "r²SCAN relaxation, 127 runs (171 atoms): 131 to 678 s each on 16 vCPUs (AMD EPYC, Intel Xeon).", "HSE06 single point, 4 runs (171 atoms): 549 to 724 s each on 16 vCPUs (AMD EPYC)."]}